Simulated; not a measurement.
{"formula": "Na3CuH4", "space_group": "Pmn2_1", "property": "band gap", "method": {"name": "HSE06, without phonons or spin–orbit coupling, but for the values that name the coupling", "program": "dft", "known_error": "In our tests on 80 compounds of Cu or Ag, HSE06 missed the measured gap by 0.35 eV on average, and was usually too narrow."}, "notes": ["HSE06's band edges were sought on its k-mesh, at points where the ground state's bands lie at or near their edges, and where its own levels pointed to a narrower gap. So a place that symmetry doesn't fix is usually taken from those bands, and is only rough.", "Coordinates of k are in the reciprocal axes of the conventional cell."], "structure": {"cell": {"a": 6.771, "b": 5.904, "c": 5.4}, "sites": [["Na", "2a", 0, 0.1153, 0], ["Na", "4b", 0.2431, 0.3259, 0.498], ["Cu", "2a", 0, 0.8092, 0.4933], ["H", "2a", 0, 0.078, 0.5726], ["H", "2a", 0, 0.7895, 0.1943], ["H", "4b", 0.2057, 0.6933, 0.5875]], "relaxed_in": "r²SCAN", "starting_structure": "a calculated one from the Alexandria database"}, "values": {"band_gap_eV": 3.22, "gap_type": "direct", "valence_top_at": "near k = (0, 0.08, 0)", "conduction_bottom_at": "near k = (0, 0.08, 0)", "least_direct_gap_eV": 3.22, "band_gap_with_spin_orbit_eV": 3.21}, "ground_state": {"method": "r²SCAN", "program": "dft", "energy_above_hull_meV_per_atom": 40, "band_gap_eV": 2.42, "magnetic_order": "none"}, "notes_on_the_results": {"notes": ["The gap with spin–orbit coupling is HSE06's, less the 0.01 eV that the coupling takes from the gap in r²SCAN on this structure."]}, "run_times": {"this_property": ["HSE06 single point with band energies (16 atoms, 54 k-points, bands at 9 k-points): 35 s on 16 vCPUs (AMD EPYC).", "r²SCAN+SOC single point with band energies (16 atoms, 48 k-points, with a search for the band edges over many further k-points): 43 s on 16 vCPUs (Intel Xeon).", "Together these used 21 vCPU-minutes.", "Of these, the runs added for a study of the band edges with spin–orbit coupling (methods run: r²SCAN+SOC) used 11 vCPU-minutes.", "A calculation may also rest on runs that weren't added for it."]}}